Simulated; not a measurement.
{"formula": "Eu2Ta2O7", "space_group": "Cmcm", "property": "orbital make-up of the electronic states", "method": {"name": "r²SCAN, with Löwdin's projections of the states", "program": "our DFT code", "known_error": "In our tests on 61 crystals, our DFT code and VASP agreed within 0.05 eV on a centre and 1 point on a share nine times in ten, but another choice of orbitals often changes a share by 10 to 60% of itself, and typically moves a centre by 0.1 eV, or by 0.3 for an early metal's d and 0.7 for a metal's p."}, "notes": ["Our DFT code projects the states on free atoms' orbitals, made orthogonal by Löwdin's method, and our own script averages over energy, so counts and shares are approximate.", "A shell's centre is the mean energy of the middle 80% of its filled states, over all its element's atoms, and its marks are the means around their 10% and 90% points. Its count includes its share of the bonds, so a formally empty shell has one too.", "What a shell has below the lowest energy that is counted, as in the 2s bands of N, O and F, is left out, so its count can be short.", "Energies are from the Fermi level, and states are counted down to −12 eV. A shell may have gaps between its marks, so its centre is a mean and needn't be a level. Weight in a distant band can pull a mark far out, and the centre too.", "Densities of states are of both spins, and are converged to about 5%, except beside narrow peaks and in dips. Those at the Fermi level are averaged over about 0.1 eV, so beside a steep edge they take in its tail.", "The rest of the states lies in shells that aren't named, such as most elements' outer s, or in no orbital, as between the atoms. Most metals' empty p shells aren't projected on, so their neighbours' counts and shares take in part of that weight.", "The d shell of Eu is wide enough to take in part of the neighbours' states, so its weight in the filled states and at the Fermi level can be too high.", "These states are calculated without spin–orbit coupling, which would split Eu 4f and Ta 5d.", "The remaining notes are on the crystal's structure and ground state.", "r²SCAN can make the volume of a compound of divalent Eu 5% too small.", "r²SCAN can choose the wrong magnetic order in a metal."], "caution": "The crystal's structure or ground state is in some doubt; see the notes after the results.", "structure": {"cell": {"a": 3.969, "b": 27.15, "c": 5.643}, "sites": [["Eu", "4c", 0, 0.2845, 0.25], ["Eu", "4c", 0, 0.5555, 0.25], ["Ta", "4c", 0, 0.1593, 0.25], ["Ta", "4c", 0, 0.9457, 0.25], ["O", "4a", 0, 0, 0], ["O", "4c", 0, 0.4516, 0.25], ["O", "4c", 0, 0.6517, 0.25], ["O", "8f", 0, 0.1001, 0.0124], ["O", "8f", 0, 0.2079, 0.0082]], "relaxed_in": "r²SCAN", "starting_structure": "a measured one from the Crystallography Open Database"}, "values": {"filled_shells": {"Eu 5d": {"electrons_per_atom": 0.8, "centre_eV": -6.17, "lower_mark_eV": -7.9, "upper_mark_eV": -4.5}, "Eu 4f": {"electrons_per_atom": 6.8, "centre_eV": -0.38, "lower_mark_eV": -0.5, "upper_mark_eV": -0.2}, "Ta 5d": {"electrons_per_atom": 2.4, "centre_eV": -7.21, "lower_mark_eV": -8.7, "upper_mark_eV": -4.2}, "O 2p": {"electrons_per_atom": 4.9, "centre_eV": -5.9, "lower_mark_eV": -8.1, "upper_mark_eV": -4.3}}, "states_at_the_fermi_level_per_eV_per_atom": null, "mean_states_per_eV_per_atom_in_ranges_from_the_fermi_level": {"−1.5 to 0 eV": 0.85, "−0.3 to 0 eV": 0.9, "0 to 0.3 eV": null, "0 to 1.5 eV": 0.26}, "shares_at_the_fermi_level_percent": {"Eu 4f": 79, "Ta 5d": 15, "O 2p": 4, "Eu 5d": 1, "the rest": 1}, "states_at_the_fermi_level_per_eV_per_atom_of_its_element": null}, "ground_state": {"method": "r²SCAN", "program": "our DFT code", "energy_above_hull_meV_per_atom": 0, "magnetic_order": "ferromagnetic", "kind_of_order_is_decided_in_this_method": false}, "notes_on_the_results": {"notes": ["No value is given for the states at the Fermi level, since the states vary too steeply with energy there for an average to describe them.", "No value is given for the mean density of states from 0 to 0.3 eV, since the k-mesh may be too coarse for it.", "Within 1.5 eV of the Fermi level the density of states, per eV and atom and averaged over about 0.1 eV, is highest (4.38) at −0.40 eV. It stays above half of that from −0.53 to −0.28 eV. Unaveraged, it is under 0.002, as in a gap or a very light band, from about −3.76 to −0.71 eV.", "The remaining notes are on the crystal's structure and ground state.", "The magnetic order is undecided, since the lowest states are too close to rank with confidence.", "r²SCAN puts europium's filled 4f states too high, which often closes a gap, and then makes its magnetic order unreliable. In that functional the crystal's electrons nearly fill whole bands, so the real one may well be a semiconductor."]}, "run_times": {"this_property": ["Our DFT code, r²SCAN single point with density of states (22 atoms, 567 k-points, 3,468-point k-mesh for the density of states, spin-polarised): 6.7 min on 16 vCPUs (AMD EPYC)."]}}